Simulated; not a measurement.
{"formula": "FrLiCdSe2", "space_group": "I-4m2", "property": "relaxed structure and formation energy", "method": {"name": "r²SCAN+rVV10", "program": "dft", "known_error": "On compounds with a large volume per atom in our tests, it missed measured formation enthalpies by 0.06 eV per atom and volumes by 1.7% on average."}, "notes": ["A learned potential took the relaxation's first steps, and DFT finished it. No distortion of lower symmetry was looked for, except any that an order of spins or orbitals brings, so the crystal may be unstable against one.", "The values with spin–orbit coupling rest on a further run, with no atom moved. All the others leave it out.", "The hull is built from a list of measured and predicted phases of these elements, in the same method. Most of those were relaxed by a learned potential and then loosely by DFT, which in a few left the potential's cell as it was.", "Our list of phases has no other structure of this formula, so none was compared.", "Nearly all the compounds of Fr from which the hull is built are copies of like elements' compounds, so a missing competing phase is likelier than usual.", "Francium has no stable isotope, so this crystal is radioactive.", "The gap in r²SCAN+rVV10 is typically 20 to 30% too narrow, by our tests.", "With spin–orbit coupling a gap in r²SCAN+rVV10 is usually too narrow, so it needn't be nearer the real one than the gap without."], "structure": {"cell": {"a": 4.395, "c": 14.835}, "sites": [["Fr", "2a", 0, 0, 0], ["Li", "2c", 0, 0.5, 0.25], ["Cd", "2d", 0, 0.5, 0.75], ["Se", "4e", 0, 0, 0.3512]], "relaxed_in": "r²SCAN+rVV10", "before_relaxation": {"source": "a guess, made by putting other elements into another crystal's structure, with its cell estimated from like compounds, by learned potentials and a fit to DFT's volumes", "space_group": "I-4m2", "cell": {"a": 4.439, "c": 15.002}, "sites": [["Fr", "2a", 0, 0, 0], ["Li", "2c", 0, 0.5, 0.25], ["Cd", "2d", 0, 0.5, 0.75], ["Se", "4e", 0, 0, 0.3518]]}}, "values": {"formation_energy_eV_per_atom": -1.226, "energy_above_hull_meV_per_atom": 0, "band_gap_eV": 2.05, "gap_is_direct": true, "least_direct_gap_eV": 2.05, "density_g_per_cm3": 5.8, "volume_Å3_per_atom": 28.66, "magnetic_order": "none", "formation_energy_with_spin_orbit_eV_per_atom": -1.227, "band_gap_with_spin_orbit_eV": 1.91, "least_direct_gap_with_spin_orbit_eV": 1.91, "dimensions_of_bonding": 3, "is_polar": false, "nearest_neighbours_Å": {"Cd–Se": 2.66, "Li–Se": 2.66, "Fr–Se": 3.81}, "neighbours": {"Fr": "8 Se at 3.81 Å [FrSe₈ cube]", "Li": "4 Se at 2.66 Å and 4 Cd at 3.11 Å [LiSe₄ tetrahedron]", "Cd": "4 Se at 2.66 Å and 4 Li at 3.11 Å [CdSe₄ tetrahedron]", "Se": "2 Li at 2.66 Å, 2 Cd at 2.66 Å and 4 Fr at 3.81 Å"}, "lowest_mixture_of_other_formulas": [{"formula": "Fr2Cd3Se4", "space_group": "Ibam", "share_of_atoms": 0.45, "formation_energy_eV_per_atom": -1.028, "structure_is_by_analogy": true}, {"formula": "Li2Se", "space_group": "Fm-3m", "share_of_atoms": 0.3, "formation_energy_eV_per_atom": -1.42, "structure_is_from": "the Materials Project"}, {"formula": "Fr2CdSe2", "space_group": "Ibam", "share_of_atoms": 0.25, "formation_energy_eV_per_atom": -1.172, "structure_is_by_analogy": true}], "energy_above_that_mixture_meV_per_atom": -45}, "notes_on_the_results": {"notes": ["Through its 4 Se, Li shares edges with 4 Cd, and corners with 4 Li (Li–Se–Li 111°). Through its 4 Se, Cd shares edges with 4 Li, and corners with 4 Cd (Cd–Se–Cd 111°). That count leaves out Fr.", "The formation energy is relative to bcc Fr (a calculated form, as the solid has never been made), bcc Li, hcp Cd and trigonal Se.", "The relaxed crystal is itself among the listed phases, one built by analogy with a form of CsLiCdSe₂.", "No moments survive from a start with parallel spins.", "The band gap is direct, at Γ."]}, "run_times": {"relaxation_and_ground_state": ["The learned potential PET-MAD, first guess at the structure, which DFT may not use (5 atoms): 10 s on 4 vCPUs (AMD EPYC).", "r²SCAN+rVV10 single point, 3 runs (5 atoms): from 24 s (75 k-points) to 34 s (75 k-points, spin-polarised) on 4 vCPUs (Intel Xeon), summing to 87 s.", "r²SCAN+rVV10 relaxation (5 atoms, 75 k-points, 6 steps): 68 s on 4 vCPUs (Intel Xeon).", "r²SCAN+rVV10 single point with band energies, 2 runs (5 atoms, 64 k-points): 17 s (bands at 3 k-points) and 41 s (bands at 54 k-points) on 4 vCPUs (Intel Xeon).", "r²SCAN+rVV10+SOC single point with band energies (5 atoms, 75 k-points, bands at 8 k-points): 71 s on 4 vCPUs (Intel Xeon).", "r²SCAN+rVV10+SOC single point with band energies (5 atoms, 75 k-points, with a search for the band edges over many further k-points): 41 s on 16 vCPUs (Intel Xeon).", "Together these used 31 vCPU-minutes."]}}